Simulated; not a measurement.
{"material": "amorphous Si₄₇N₂₅H₁₉C₉ at 2.020 g/cm³", "nominal_atomic_percent": {"C": 9.0, "H": 19.0, "N": 25.0, "Si": 47.0}, "how_its_cells_were_made": "Learned potentials (NEPs) cooled 6 melts of about 114 atoms (starting temperature 3300 to 3900 K) at 7.1 to 8.6 K/ps, at the stated density. Of several coolings of each, the amorphous one of lowest energy was annealed by the learned potential PET-MAD. The amorphous ones were 3 from NEP89 and 3 from the NEP fitted to PBEsol. VASP, in r²SCAN+rVV10 without spin, then relaxed each glass's atoms at 0 K. Springs hindered gas molecules from forming while it was hot. The density is an input. So fast a quench leaves far more dangling bonds than a real film has, and the composition may really crystallise or unmix.", "cell": "Number 3 of 6. One cell's values scatter about the glass's.", "atoms_in_the_cell": {"C": 11, "H": 22, "N": 28, "Si": 54}, "structure": {"method": "A learned potential's quench, last relaxed in r²SCAN+rVV10 by our DFT code.", "cubic_cell_side_angstrom": 11.925, "positions_angstrom": {"C": [[7.61, 6.01, 10.1], [8.93, 1.69, 7.16], [2.89, 2.63, 9.68], [7.68, 10.54, 0.68], [5.19, 4.42, 4.82], [4.19, 0.7, 7.89], [3.18, 0.16, 8.98], [2.33, 1.23, 9.62], [5.74, 3.85, 3.73], [9.84, 10.83, 7.85], [5.15, 2.83, 2.8]], "H": [[4.15, 4.27, 5.1], [6.3, 6.92, 5.03], [9.92, 1.95, 6.76], [10.85, 9.92, 5.57], [11.32, 9.0, 10.09], [2.49, 11.43, 8.44], [3.69, 6.09, 10.87], [4.22, 2.4, 3.18], [4.9, 3.32, 1.84], [4.79, 1.51, 8.29], [9.82, 11.04, 8.92], [7.39, 8.46, 9.14], [3.84, 2.72, 9.16], [5.8, 3.93, 10.82], [2.68, 0.77, 1.5], [10.84, 11.09, 7.51], [3.62, 1.12, 7.05], [1.18, 11.67, 6.56], [9.71, 9.74, 7.75], [8.19, 2.27, 6.6], [3.1, 2.9, 10.72], [8.09, 10.47, 9.89]], "N": [[10.39, 1.05, 3.57], [11.03, 10.81, 5.13], [5.14, 10.54, 1.09], [3.61, 9.59, 10.96], [7.79, 3.67, 8.98], [7.03, 11.65, 7.82], [8.09, 1.15, 10.12], [4.78, 9.97, 8.28], [6.55, 1.22, 0.65], [6.84, 9.5, 3.56], [8.28, 8.01, 1.78], [5.75, 11.47, 10.35], [6.46, 0.04, 3.16], [9.25, 0.97, 0.98], [9.81, 5.86, 0.4], [8.21, 3.41, 11.75], [8.32, 11.42, 5.25], [6.21, 8.32, 11.49], [5.45, 10.85, 5.67], [10.7, 10.61, 0.15], [9.29, 5.68, 7.48], [8.21, 5.1, 2.23], [9.37, 10.53, 2.8], [9.14, 8.31, 11.21], [6.42, 5.74, 7.38], [10.29, 3.35, 1.76], [7.96, 2.48, 2.92], [7.96, 4.79, 5.1]], "Si": [[7.76, 8.76, 0.27], [5.28, 8.39, 3.63], [0.39, 7.01, 4.77], [7.58, 4.1, 3.51], [8.62, 8.99, 3.18], [9.53, 1.94, 2.39], [11.85, 4.08, 2.04], [4.69, 9.01, 0.31], [3.99, 7.37, 1.94], [0.72, 11.44, 5.15], [7.83, 5.28, 8.33], [8.85, 2.29, 8.94], [1.98, 4.21, 9.09], [11.9, 4.82, 10.16], [7.28, 11.64, 9.53], [1.86, 9.17, 10.89], [9.36, 11.17, 1.12], [8.54, 11.83, 6.96], [9.47, 5.48, 5.7], [9.26, 6.66, 10.65], [6.5, 10.57, 2.16], [0.27, 1.22, 3.61], [0.46, 6.96, 7.28], [0.69, 7.89, 0.69], [10.6, 6.24, 8.63], [3.97, 8.68, 7.43], [6.44, 5.5, 5.67], [2.2, 10.25, 3.77], [6.51, 7.54, 9.93], [2.04, 7.97, 8.74], [11.74, 4.65, 5.12], [4.27, 10.71, 9.78], [1.53, 11.84, 1.95], [9.77, 11.47, 4.19], [10.73, 8.99, 11.47], [10.0, 7.32, 4.23], [6.17, 11.54, 0.06], [11.15, 2.78, 9.4], [11.73, 5.72, 0.42], [6.77, 11.07, 4.6], [5.15, 6.72, 8.19], [0.46, 11.18, 11.75], [7.23, 4.22, 10.54], [8.07, 1.66, 11.8], [6.51, 1.6, 2.39], [5.41, 11.29, 7.34], [1.78, 8.07, 2.92], [1.27, 3.35, 3.72], [9.14, 6.55, 2.11], [9.1, 4.3, 0.97], [4.14, 9.68, 5.17], [0.36, 4.4, 7.46], [0.63, 1.04, 10.21], [3.3, 6.05, 9.42]]}}, "density": {"method": "It's an input.", "g_per_cm3": 2.02}, "pressure": {"method": "The static pressure at that density, in r²SCAN+rVV10 by our DFT code.", "known_error": "It was within 1.5 GPa of VASP's in 19 films. It depends on the quench, and isn't a prediction of a deposited film's stress.", "gpa": -3.0}, "thermal_conductivity": {"method": "Calculated by the harmonic theory of Allen and Feldman, in r²SCAN+rVV10 without spin, by our plane-wave PAW DFT code. That relaxed the cell's atoms again at its volume, to 0.003 eV/Å, and found its force constants by perturbation theory, at 500 eV and the k-point (¼, ¼, ¼). They were interpolated to 4×4×4 wavevectors. The long-ranged forces of the Born charges are left out in this cell, where the filled and empty levels at that k-point, which may be a defect's, lie within 0.5 eV, and the levels there are smeared by 0.05 eV. A mode's diffusivity sums its couplings to the others by the heat flux, and we gave that sum's delta function a Gaussian's standard deviation of 1.4 meV, which is four spacings of the lower half of the modes. The modes have Bose–Einstein statistics, and the structure is frozen at every temperature. Anharmonicity, the long free paths of sound waves, any electrons' heat and a film's interfaces are left out.", "known_error": "It failed its check, and can read far too low. For 17 films of silicon nitride, silicon and carbon at room temperature, it gave a median 0.7 of the measured value, and 0.4 to 1.0 for eight in ten. It told them apart no better than one constant does. Hydrogenated silicon came out at a third of the measured value, and a bulk diamond-like carbon at under a tenth. Three carbon films read 0.8 to 1.5 at room temperature, and 0.4 to 0.9 at 100 K.", "at_300_k_w_per_m_k": 0.65, "along_x_y_and_z_at_300_k_w_per_m_k": [0.508, 0.684, 0.759], "by_temperature_w_per_m_k": {"100 K": 0.32, "150 K": 0.456, "200 K": 0.547, "250 K": 0.608, "300 K": 0.65, "400 K": 0.703, "500 K": 0.732, "600 K": 0.75}}, "notes_on_the_results": {"remarks": ["The cells that count have small voids, as 2% of their volume lies over 2.5 Å from any atom."]}, "run_times": ["r²SCAN+rVV10 relaxation, perturbation theory and Allen–Feldman sums in our DFT code (115 atoms): 682 s on 16 vCPUs (AMD EPYC)."]}